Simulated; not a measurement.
{"formula": "SmTe3", "space_group": "Cmcm", "property": "vacancy", "of": {"defect": "Sm vacancy", "charge": 0}, "method": {"name": "r²SCAN+rVV10 supercell, relaxed in a fixed cell", "program": "our DFT code", "known_error": "In 25 pure metals the vacancy's energy was 0.3 eV from the measured one on average and up to 1.1 eV off; no alloy or metallic compound was checked, and of magnetic compounds only two oxides, whose O vacancies were 0.3 and 0.9 eV too high."}, "notes": ["It is in a supercell of 48 atoms that repeats every 9.8 Å.", "Its cell was run without spin, so no moment was looked for.", "The 4f electrons of Sm are held in the core, so their moments are left out, and their number can't change beside a vacancy.", "In the compound the chemical potential of Sm is at most its element's, and wherever it is lower, the vacancy costs less by as much.", "The values leave out spin–orbit coupling.", "The remaining notes are on the crystal's structure and ground state.", "Sm is calculated as trivalent, with its 4f electrons held in the core, so their moment and levels are left out. Its PAW file is pslibrary's, regenerated with an added f projector that was set by agreement with VASP.", "The ground state's values with spin–orbit coupling are our DFT code's without it, plus the changes that VASP finds in r²SCAN, since our DFT code can't add it with our PAW files that hold 4f electrons in the core."], "structure": {"cell": {"a": 4.308, "b": 26.011, "c": 4.38}, "sites": [["Sm", "4c", 0, 0.1694, 0.25], ["Te", "4c", 0, 0.2945, 0.25], ["Te", "4c", 0, 0.5719, 0.25], ["Te", "4c", 0, 0.9278, 0.25]], "relaxed_in": "r²SCAN+rVV10", "starting_structure": "a measured one from the Crystallography Open Database"}, "values": {"formation_energy_with_its_atom_put_in_its_element_eV": 6.58, "the_same_with_no_atom_moved_eV": 6.68, "element_as": "rhombohedral Sm (space group R-3m)", "change_of_net_moment_without_4f_moments_muB": null}, "ground_state": {"method": "r²SCAN+rVV10", "program": "our DFT code", "energy_above_hull_meV_per_atom": 0, "magnetic_order_without_4f_moments": "none"}, "notes_on_the_results": {"notes": ["Relaxing moves the nearest atoms: 9 Te by between 0.12 Å inwards and 0.04 Å outwards.", "A learned potential (PET-OMat) gave DFT its first guess, and found no other low minimum by pushing the atoms around this vacancy."]}, "run_times": {"this_property": ["The learned potential PET-OMat, relaxations of a supercell with a vacancy (47 atoms, 1 defect position): 43 s on 16 vCPUs (AMD EPYC).", "Our DFT code, r²SCAN+rVV10 relaxation in a fixed cell, 2 runs (12 k-points): 55 s (47 atoms, 5 steps) and 58 s (48 atoms, 4 steps) on 16 vCPUs (AMD EPYC).", "Our DFT code, r²SCAN+rVV10 single point, 3 runs: from 34 s (8 atoms, 576 k-points) to 4.1 min (47 atoms, 96 k-points) on 16 vCPUs (AMD EPYC), summing to 5.4 min.", "Our DFT code, r²SCAN+rVV10 single point (8 atoms, 72 k-points): 20 s on 4 vCPUs (AMD EPYC).", "Together these used 2.1 vCPU-hours.", "Its runs, timed or not, include those on the perfect crystal, but not any shared ones behind its element's energy."]}}